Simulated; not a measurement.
{"formula": "SrMo(BO3)2", "space_group": "R-3", "property": "electric field gradients and quadrupole couplings", "method": {"name": "r²SCAN+U (U = 2.7 eV on Mo)", "program": "dft", "known_error": "In our tests on 74 crystals, none a known magnet or with a U, 83 quadrupole couplings lay typically 10% from the measured ones, but small ones can be far off, and in four salts with nearly degenerate d orbitals Fe's Mössbauer splittings were mostly 1.6 to 3 times too large."}, "notes": ["The gradients are for atoms at rest. Vzz is the tensor's principal value of largest size. A coupling is the size of eQVzz/h, for the isotope's tabulated quadrupole moment Q (Stone, IAEA, INDC(NDS)-0833, 2021).", "The gradients are those of the magnetic state, whose order, uneven filling of the orbitals or slight distortion can give a site a gradient or an asymmetry that the structure's symmetry forbids. Where it makes a site's atoms differ, the largest is given. An NQR line leaves out the hyperfine field of that order, which would split it.", "The remaining notes are on the crystal's structure and ground state.", "The gap in r²SCAN+U may be too narrow, but a U on Mo or W can also open a gap in a crystal that is really a metal.", "r²SCAN+U can choose the wrong magnetic order, or give one to a crystal that really has none."], "caution": "Some of these results are doubtful; see the notes after them.", "values": {"sites": {"Sr": {"Vzz_1e21_V_per_m2": -5.32, "asymmetry": 0.0, "isotope": "87Sr", "quadrupole_coupling_size_MHz": 39.2, "highest_NQR_line_MHz": 6.54}, "Mo": {"Vzz_1e21_V_per_m2": 17.2, "asymmetry": 0.0, "isotope": "95Mo", "quadrupole_coupling_size_MHz": 9.12, "highest_NQR_line_MHz": 2.74}, "B": {"Vzz_1e21_V_per_m2": 2.78, "asymmetry": 0.0, "Vzz_axis": "along c", "isotope": "11B", "quadrupole_coupling_size_MHz": 2.73, "highest_NQR_line_MHz": 1.36}, "O": {"Vzz_1e21_V_per_m2": -6.79, "asymmetry": 0.87, "isotope": "17O", "quadrupole_coupling_size_MHz": 4.2, "highest_NQR_line_MHz": 1.14}}}, "structure": {"cell": {"a": 4.938, "c": 16.734}, "sites": [["Sr", "3a", 0, 0, 0], ["Mo", "3b", 0, 0, 0.5], ["B", "6c", 0, 0, 0.2363], ["O", "18f", 0.034, 0.4151, 0.9053]], "relaxed_in": "r²SCAN+U (U = 2.7 eV on Mo)", "starting_structure": "a calculated one from the Alexandria database"}, "ground_state": {"method": "r²SCAN+U", "program": "dft", "energy_above_hull_meV_per_atom": 39, "magnetic_order": "ferromagnetic", "kind_of_order_is_decided_in_this_method": false}, "notes_on_the_results": {"notes": ["By Löwdin's projections, B's p orbital along the axis of Vzz holds 0.51 electrons, and the two across it 0.64 each on average. These counts move charge from anions to cations, so they compare only between sites with like neighbours, and to about 0.03 electron. In our tests an imbalance of under 0.2 electron followed the gradient poorly.", "Where the asymmetry is near 1, Vzz's sign and axis say little.", "The remaining notes are on the crystal's structure and ground state.", "The magnetic order is undecided, since the lowest states are too close to rank with confidence.", "The gap depends on the order: in r²SCAN+U and on the same k-points, another state, with opposed spins and no net moment, has a gap that is 0.10 eV wider.", "The electrons with a U may settle in several states, and this is the lowest that a search found in this cell."]}, "run_times": {"this_property": ["r²SCAN+U single point with electric field gradients (10 atoms, 8×8×8 k-mesh, spin-polarised): 11 s on 16 vCPUs (AMD EPYC).", "r²SCAN+U single point (10 atoms, 8×8×8 k-mesh, spin-polarised): 13 s on 16 vCPUs (AMD EPYC).", "Together these used 6.4 vCPU-minutes."]}}